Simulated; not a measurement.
{"formula": "TiVPt2", "space_group": "P4/mmm", "property": "orbital make-up of the electronic states", "method": {"name": "r²SCAN, with Löwdin's projections of the states", "program": "our DFT code", "known_error": "In our tests on 61 crystals, our DFT code and VASP agreed within 0.05 eV on a centre and 1 point on a share nine times in ten, but another choice of orbitals often changes a share by 10 to 60% of itself, and typically moves a centre by 0.1 eV, or by 0.3 for an early metal's d and 0.7 for a metal's p."}, "notes": ["Our DFT code projects the states on free atoms' orbitals, made orthogonal by Löwdin's method, and our own script averages over energy, so counts and shares are approximate.", "A shell's centre is the mean energy of the middle 80% of its filled states, over all its element's atoms, and its marks are the means around their 10% and 90% points. Its count includes its share of the bonds, so a formally empty shell has one too.", "Energies are from the Fermi level, and states are counted down to −12 eV, or −17 for Ti 3d and V 3d. A shell may have gaps between its marks, so its centre is a mean and needn't be a level. Weight in a distant band can pull a mark far out, and the centre too.", "Densities of states are of both spins, and are converged to about 5%, except beside narrow peaks and in dips. Those at the Fermi level are averaged over about 0.1 eV, so beside a steep edge they take in its tail.", "The rest of the states lies in shells that aren't named, such as most elements' outer s, or in no orbital, as between the atoms. Most metals' empty p shells aren't projected on, so their neighbours' counts and shares take in part of that weight.", "These states are calculated without spin–orbit coupling, which would split Pt 5d.", "The remaining notes are on the crystal's structure and ground state.", "r²SCAN can give a metal moments that are too large, or that the real one lacks, and can choose the wrong order."], "caution": "The crystal's structure or ground state is in some doubt; see the notes after the results.", "values": {"filled_shells": {"Ti 3d": {"electrons_per_atom": 2.9, "centre_eV": -2.42, "lower_mark_eV": -5.7, "upper_mark_eV": -0.4}, "V 3d": {"electrons_per_atom": 3.8, "centre_eV": -1.91, "lower_mark_eV": -5.2, "upper_mark_eV": -0.4}, "Pt 5d": {"electrons_per_atom": 8.9, "centre_eV": -4.28, "lower_mark_eV": -6.0, "upper_mark_eV": -2.2}}, "states_at_the_fermi_level_per_eV_per_atom": 0.51, "mean_states_per_eV_per_atom_in_ranges_from_the_fermi_level": {"−1.5 to 0 eV": 0.8, "−0.3 to 0 eV": 0.55, "0 to 0.3 eV": 0.52, "0 to 1.5 eV": 1.06}, "shares_at_the_fermi_level_percent": {"V 3d": 40, "Ti 3d": 31, "Pt 5d": 18, "the rest": 11}, "states_at_the_fermi_level_per_eV_per_atom_of_its_element": {"Ti 3d": 0.63, "V 3d": 0.82, "Pt 5d": 0.18}}, "structure": {"cell": {"a": 3.913, "c": 3.883}, "sites": [["Ti", "1a", 0, 0, 0], ["V", "1c", 0.5, 0.5, 0], ["Pt", "2e", 0, 0.5, 0.5]], "relaxed_in": "r²SCAN", "starting_structure": "a calculated one from the Alexandria database"}, "ground_state": {"method": "r²SCAN", "program": "our DFT code", "energy_above_hull_meV_per_atom": 0, "magnetic_order": "antiferromagnetic"}, "notes_on_the_results": {"notes": ["Within 1.5 eV of the Fermi level the density of states, per eV and atom and averaged over about 0.1 eV, is highest (1.72) at +1.45 eV. Within 1.5 eV of the Fermi level it is lowest (0.50) at +0.15 eV.", "The remaining notes are on the crystal's structure and ground state.", "In its magnetic order, a distortion strains the crystal by up to 0.3%, which is averaged out in the structure that is given."]}, "run_times": {"this_property": ["Our DFT code, r²SCAN single point with density of states (8 atoms, 441 k-points, 2,448-point k-mesh for the density of states, spin-polarised): 57 s on 16 vCPUs (AMD EPYC)."]}}